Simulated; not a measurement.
{"formula": "Y5ZrIr6", "space_group": "Cmmm", "property": "optical response and colour of a metal", "method": {"name": "r²SCAN", "program": "dft", "known_error": "In our tests on 21 metals, its reflectance near 633 nm missed the measured one by 4 percentage points in the median, but by 19 to 28 in copper, TiN and AuAl₂, and in an earlier test by 38 in VN."}, "notes": ["The spectrum is that of independent particles, without local fields or spin–orbit coupling. The free electrons' damping isn't calculated, but taken as 0.1 eV. The transitions between bands are smeared by 0.1 eV, and their lifetimes, which would smooth peaks and dips, are left out.", "A reflectance is a flat surface's at normal incidence, and the colour is that of its mirror reflection in daylight. They and ε are means over polarisations. The film is free-standing and has that mean ε, and the sunlight is AM1.5G. The sphere is far smaller than the wavelength, and a value for a range is a mean over photon energy. The dip is the lowest clear local minimum from 390 to 750 nm, and its place is only rough.", "The lowest plasmon is taken as the first energy at which ε₁ rises through zero with an ε₂ under 2, or under 5 if that zero is sharp. The strongest peak of energy loss can lie far higher. Over 8 eV ε₁ often grazes zero, so the plasmon can be many eV wide, and another zero could have counted. Its energy hasn't been tested against measurement."], "values": {"unscreened_plasma_energy_of_free_electrons_eV": 4.59, "least_unscreened_plasma_energy_over_polarisations_eV": 3.49, "polarisation_of_plasmon_and_onset": "along c", "lowest_plasmon_eV": 11.17, "interband_onset_eV": null, "reflectance_percent": {"450 nm": 34, "550 nm": 46, "633 nm": 60, "650 nm": 61}, "permittivity_at_633_nm": {"ε1": -7.0, "ε2": 12}, "dip_in_reflectance": {"wavelength_nm": 420, "reflectance_percent": 33}, "interband_ε2": {"0.5 eV": 74, "0.75 eV": 61, "1 eV": 42, "1.25 eV": 28, "1.5 eV": 19, "2 eV": 11, "3 eV": 8.7, "5 eV": 11}, "plasmonic_quality_−ε1/ε2_at_633_nm": 0.6, "colour_CIELAB": {"L*": 74, "a*": 8, "b*": 16, "C*": 18}, "sunlight_absorbed_by_an_opaque_piece_percent": 39, "daylight_through_a_10_nm_film_percent": 43, "width_of_hyperbolic_range_eV": 0.0, "absorption_of_a_small_sphere_in_water_um2_per_um3": {"400 to 700 nm": 21, "700 to 1350 nm": 4.9}, "mean_interband_ε2_from_800_to_2500_nm": 43}, "structure": {"cell": {"a": 4.721, "b": 14.188, "c": 7.016}, "sites": [["Y", "2a", 0, 0, 0], ["Y", "4i", 0, 0.3338, 0], ["Y", "4j", 0, 0.332, 0.5], ["Zr", "2d", 0, 0, 0.5], ["Ir", "4l", 0, 0.5, 0.2672], ["Ir", "8n", 0, 0.1607, 0.2564]], "relaxed_in": "r²SCAN", "starting_structure": "a calculated one from the Alexandria database"}, "ground_state": {"method": "r²SCAN", "program": "dft", "energy_above_hull_meV_per_atom": 25, "magnetic_order": "none"}, "notes_on_the_results": {"notes": ["The free electrons' plasma energy is 4.59 eV (3.6 along a, 3.5 along b and 6.2 along c). The plasmon is given for light polarised along c, where the crystal conducts best. That polarisation's ε₁ first rises through zero at 2.43 eV, but with an ε₂ of 6.8 that is too damped to count as a plasmon. The lowest zero that is sharp, or has little loss, is the plasmon at 11.17 eV.", "Up to 8 eV, the mean ε₂ of the transitions between bands has a local peak of 15 at 4.5 eV. For light polarised along c, the ε₂ of the transitions between bands is already over 1 at 0.3 eV, the lowest energy that is looked at, so no onset is given. A clear window, in which it stays under 1 just above the plasmon, is looked for only where the plasmon lies under 5 eV.", "Between 0.5 and 5 eV, a small sphere of it in water absorbs with its most prominent peak at 2.29 eV, where its cross-section for each volume is 28 μm² per μm³ and ε is −2.3 + 7.3i for the polarisation that absorbs most. By 5 eV that cross-section has risen further, to 48. The sphere's plasmon needs ε₁ near −3.5 and a small ε₂.", "From 4.50 eV to 4.72 eV, ε₁ is negative for one polarisation and positive for another, and that is the widest of several such stretches. But to count as hyperbolic it has to be larger in size than ε₂ in both, and no such range is 0.05 eV wide. Within that stretch it comes nearest at 4.60 eV, where ε is −1.3 + 16i along a, −1.1 + 15i along b and 1.1 + 15i along c."]}, "run_times": {"this_property": ["r²SCAN single point with independent-particle optics (12 atoms, 240 k-points, 60-point k-mesh for the optics, 215 bands, k·p interpolation between the k-points): 2.8 min on 4 vCPUs (AMD EPYC)."]}}